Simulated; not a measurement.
{"formula": "Sc4Pt2Zn3", "space_group": "P-3m1", "property": "optical response and colour of a metal", "method": {"name": "r²SCAN", "program": "dft", "known_error": "In our tests on 21 metals, its reflectance near 633 nm missed the measured one by 4 percentage points in the median, but by 19 to 28 in copper, TiN and AuAl₂, and in an earlier test by 38 in VN."}, "notes": ["The spectrum is that of independent particles, without local fields or spin–orbit coupling. The free electrons' damping isn't calculated, but taken as 0.1 eV. The transitions between bands are smeared by 0.1 eV, and their lifetimes, which would smooth peaks and dips, are left out.", "A reflectance is a flat surface's at normal incidence, and the colour is that of its mirror reflection in daylight. They and ε are means over polarisations. The film is free-standing and has that mean ε, and the sunlight is AM1.5G. The sphere is far smaller than the wavelength, and a value for a range is a mean over photon energy.", "The lowest plasmon is taken as the first energy at which ε₁ rises through zero with an ε₂ under 2, or under 5 if that zero is sharp. The strongest peak of energy loss can lie far higher. Over 8 eV ε₁ often grazes zero, so the plasmon can be many eV wide, and another zero could have counted. Its energy hasn't been tested against measurement."], "values": {"unscreened_plasma_energy_of_free_electrons_eV": 2.89, "least_unscreened_plasma_energy_over_polarisations_eV": 2.49, "polarisation_of_plasmon_and_onset": "across c", "lowest_plasmon_eV": 13.05, "interband_onset_eV": null, "reflectance_percent": {"450 nm": 39, "550 nm": 51, "633 nm": 64, "650 nm": 65}, "permittivity_at_633_nm": {"ε1": -8.5, "ε2": 14}, "interband_ε2": {"0.5 eV": 73, "0.75 eV": 48, "1 eV": 41, "1.25 eV": 37, "1.5 eV": 27, "2 eV": 13, "3 eV": 8.0, "5 eV": 9.5}, "plasmonic_quality_−ε1/ε2_at_633_nm": 0.61, "colour_CIELAB": {"L*": 78, "a*": 5, "b*": 15, "C*": 16}, "sunlight_absorbed_by_an_opaque_piece_percent": 41, "daylight_through_a_10_nm_film_percent": 37, "width_of_hyperbolic_range_eV": 0.0, "absorption_of_a_small_sphere_in_water_um2_per_um3": {"400 to 700 nm": 24, "700 to 1350 nm": 4.6}, "mean_interband_ε2_from_800_to_2500_nm": 43}, "structure": {"cell": {"a": 4.52, "c": 9.184}, "sites": [["Sc", "2c", 0, 0, 0.3297], ["Sc", "2d", "1/3", "2/3", 0.1147], ["Pt", "2d", "1/3", "2/3", 0.8169], ["Zn", "1a", 0, 0, 0], ["Zn", "2d", "1/3", "2/3", 0.5159]], "relaxed_in": "r²SCAN", "starting_structure": "a calculated one from the Alexandria database"}, "ground_state": {"method": "r²SCAN", "program": "dft", "energy_above_hull_meV_per_atom": 38, "magnetic_order": "none"}, "notes_on_the_results": {"notes": ["The free electrons' plasma energy is 2.89 eV (3.1 across c and 2.5 along c). The plasmon is given for light polarised across c, where the crystal conducts best. That polarisation's ε₁ first rises through zero at 2.61 eV, but with an ε₂ of 7.0 that is too damped to count as a plasmon. The lowest zero that is sharp, or has little loss, is the plasmon at 13.05 eV.", "Up to 8 eV, the mean ε₂ of the transitions between bands has a local peak of 11 at 4.6 eV. For light polarised across c, the ε₂ of the transitions between bands is already over 1 at 0.3 eV, the lowest energy that is looked at, so no onset is given. A clear window, in which it stays under 1 just above the plasmon, is looked for only where the plasmon lies under 5 eV.", "At 633 nm, depending on the polarisation, it reflects 65% across c and 62% along c, a contrast of 2 points by the unrounded values.", "The absorption of a small sphere of it in water has no strong, clear peak between 0.5 and 5 eV, but rises to 49 μm² per μm³ by 5 eV. The sphere's plasmon needs ε₁ near −3.5 and a small ε₂.", "From 3.80 eV to 5.42 eV, ε₁ is negative for one polarisation and positive for another, and that is the widest of several such stretches. But to count as hyperbolic it has to be larger in size than ε₂ in both, and no such range is 0.05 eV wide. Within that stretch it comes nearest at 3.92 eV, where ε is 3.4 + 11i across c and −0.94 + 9.6i along c."]}, "run_times": {"this_property": ["r²SCAN single point with independent-particle optics (9 atoms, 450 k-points, 137 bands, k·p interpolation between the k-points): 95 s on 4 vCPUs (AMD EPYC)."]}}